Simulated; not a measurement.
{"property": "migration barrier of a dopant or an impurity", "host": "HfZrO4", "host_structure": "ordered ferroelectric", "guest": "P", "defect": "interstitial P", "charge": 5, "unpaired_electrons": 0, "choice_of_charge": "A rough first look in r²SCAN tried the charges +5, +3, +1 and −1. This one was taken as the lowest of those over part of the gap. It needn't be the stable one at a given Fermi level.", "definition": "The highest point of the lowest path that was found on which the guest can travel without end in at least one direction, counted from the defect's lowest form (a form is a relaxed local minimum), at a fixed charge and spin. As for diffusion in equilibrium, the path needn't pass through that form, though a guest that starts there has to get out of it first. The guest may take a host atom's site while that atom stays beside it (within 3.3 Å for the lowest form, unless the path has a lower one, and about 4.7 Å on the way, or 0.3 Å more in the larger cell). It leaves out the energy to form the defect, and any trapping at others.", "method": "Plane-wave PAW DFT in our DFT code, on the host's r²SCAN lattice, with the supercell fixed and all atoms free. Forms were relaxed from many starts and joined by climbing-image elastic bands, in r²SCAN at 420 eV, in 96 sites with one mean-value k-point. The search then went on from its low forms and hops in 240 sites with the Γ point. In all it took 263 relaxations and 265 bands in r²SCAN. r²SCAN's barrier is from single points on the deciding structures, at 520 eV with one mean-value k-point. HSE06's adds to each of those the change from r²SCAN to HSE06 in the 96-site cell, where both relaxed the forms and the bands. HSE06 had no search of its own. The barrier has no spin polarisation. Single points at 420 eV, with the searches' k-points, then tested the lowest form and the highest saddle against r²SCAN's triplet and, if that lay under 2.5 eV above, against a start with opposite spins. Warnings about magnetism can come from those. A charged cell has a uniform background, and no correction, which would nearly cancel in a barrier. There is no zero-point, thermal, spin–orbit or added dispersion term.", "known_errors": "Against measured barriers of interstitials, r²SCAN missed 13 in covalent semiconductors, mostly silicon, by 0.11 eV on average (at worst 0.75 too low); 5 of H, Li and He in TiO₂, SnO₂ and In₂O₃ by 0.42 eV on average (at worst 1.15 too low); and 10 loosely measured ones, most in nitrides, by 0.43 eV on average (at worst 1.15 too low). HSE06 did about as well. None was of a halogen or in HfO₂, ZrO₂ or Al₂O₃, and a measured barrier can include trapping or be along a harder direction. The search can miss a lower form or path. A second one, with other random starts and twice the effort, moved 3 of 97 barriers by over 0.1 eV. VASP, on the same structures, came within 0.02 eV of 18 r²SCAN barriers of closed-shell defects in hosts with a gap, on average, and 0.11 at worst.", "doubts": ["Some of these results are doubtful; see the notes after them."], "migration_barrier_eV": {"r2SCAN": 1.54, "HSE06": 1.71}, "r2SCAN_barrier_is_for_travel": "along [1 0 0]", "directions": {"about": "These are r²SCAN's as relaxed, and those by extent count from form A. Directions and planes are in the conventional cell, and stand for their equivalents, which together may span more dimensions than one path does. All but the lowest had a lighter search, and so are upper bounds.", "r2SCAN_barriers_by_extent_of_travel_eV": {"along [1 0 0]": 1.54, "within the (0 1 0) plane": 1.95, "in all three dimensions": 3.38}}, "path": {"about": "Structures and energies here are r²SCAN's as relaxed, before the final single points, and energies count from form A. A letter stands for all of a form's copies by symmetry, and a hop may be taken either way. Up to five of the lowest forms are listed, with those on the path. Other atoms than those named may lie well off their sites.", "forms": {"A": {"r2SCAN_energy_eV": 0.0, "is": "P between the sites. Nearest to the guest are 6 O at 1.68 to 1.75 Å."}, "B": {"r2SCAN_energy_eV": 0.05, "is": "P between the sites. Nearest to the guest are 5 O at 1.58 to 1.71 Å."}, "C": {"r2SCAN_energy_eV": 0.12, "is": "P between the sites. Nearest to the guest are 4 O at 1.52 to 1.54 Å."}, "D": {"r2SCAN_energy_eV": 0.15, "is": "P between the sites. Nearest to the guest are 5 O at 1.62 to 1.67 Å."}, "E": {"r2SCAN_energy_eV": 0.17, "is": "P between the sites. Nearest to the guest are 4 O at 1.53 to 1.54 Å."}, "F": {"r2SCAN_energy_eV": 0.18, "is": "P between the sites. Nearest to the guest are 4 O at 1.51 to 1.53 Å."}, "G": {"r2SCAN_energy_eV": 0.2, "is": "P between the sites. Nearest to the guest are 5 O at 1.58 to 1.71 Å."}, "H": {"r2SCAN_energy_eV": 0.22, "is": "P between the sites. Nearest to the guest are 4 O at 1.51 to 1.54 Å."}, "I": {"r2SCAN_energy_eV": 0.23, "is": "P between the sites. Nearest to the guest are 4 O at 1.52 to 1.55 Å."}, "J": {"r2SCAN_energy_eV": 0.3, "is": "P between the sites. Nearest to the guest are 4 O at 1.53 to 1.54 Å."}}, "hops": [{"hop": 1, "between": ["B", "A"], "largest_moves": "O by 0.9 Å and P by 0.4 Å", "r2SCAN_energies_along_it_eV": [0.05, 0.18, 0.37, 0.14, 0.0]}, {"hop": 2, "between": ["B", "F"], "largest_moves": "P by 1.5 Å", "r2SCAN_energies_along_it_eV": [0.05, 0.23, 0.55, 1.23, 0.88, 0.31, 0.18]}, {"hop": 3, "between": ["F", "I"], "largest_moves": "P by 1.1 Å", "r2SCAN_energies_along_it_eV": [0.18, 0.57, 1.43, 1.54, 0.65, 0.23], "is_the_highest": true}, {"hop": 4, "between": ["G", "I"], "largest_moves": "O by 0.5 Å and P by 0.5 Å", "r2SCAN_energies_along_it_eV": [0.2, 0.27, 0.46, 0.3, 0.23]}, {"hop": 5, "between": ["J", "G"], "largest_moves": "P by 0.5 Å and O by 0.4 Å", "r2SCAN_energies_along_it_eV": [0.3, 0.34, 0.41, 0.28, 0.2]}, {"hop": 6, "between": ["H", "J"], "largest_moves": "P by 1.3 Å", "r2SCAN_energies_along_it_eV": [0.22, 0.42, 1.18, 1.38, 0.58, 0.3]}, {"hop": 7, "between": ["C", "H"], "largest_moves": "P by 1.1 Å", "r2SCAN_energies_along_it_eV": [0.12, 0.52, 1.41, 1.29, 0.56, 0.22]}, {"hop": 8, "between": ["C", "B"], "largest_moves": "P by 0.5 Å and O by 0.5 Å", "r2SCAN_energies_along_it_eV": [0.12, 0.17, 0.32, 0.13, 0.05]}], "a_sequence_of_hops_that_repeats": [1, 2, 3, 4, 5, 6, 7, 8, 1], "at_the_highest_saddle": "Nearest to the guest are 4 O at 1.54 to 1.67 Å and 1 O at 1.98 Å."}, "r2SCAN_as_relaxed_by_sites_in_the_supercell_eV": {"96": 1.87, "240": 1.54, "96, for the larger cell's form and saddle": 1.85}, "structures": {"about": "The cells are the host's r²SCAN ones. The atoms are those within 4.5 Å of the guest, in Å from it, as r²SCAN relaxed them. The saddle needn't lie beside the lowest form.", "space_group": "Pc (7)", "conventional_cell_ang": [[5.079, 0.0, 0.0], [0.0, 5.051, 0.0], [-0.016, 0.0, 5.266]], "supercell_ang": [[10.173, -10.103, -5.266], [-10.173, -10.103, 5.266], [-5.046, -10.103, -10.531]], "lowest_form": ["P 0.00 0.00 0.00", "O 0.91 0.93 1.07", "O -0.87 -0.81 -1.21", "O -1.27 1.08 0.30", "O 0.74 0.96 -1.21", "O 1.21 -1.20 -0.04", "O -0.74 -1.09 1.15", "Hf -0.15 0.17 2.70", "Hf -0.24 -2.74 -0.52", "Hf -0.19 2.80 -0.55", "Zr 2.76 -0.02 -0.76", "Zr -2.90 0.23 -0.85", "O -1.46 1.55 -2.17", "Hf -0.15 0.19 -3.15", "O 1.73 -0.80 -2.59", "O 1.60 -0.90 2.88", "O -3.44 -1.49 0.08", "O 1.60 3.45 0.12", "O 3.57 1.29 0.58", "O -0.93 3.52 1.23", "O -1.49 1.59 3.27", "Zr 2.34 -2.54 1.95", "Zr 2.34 2.57 1.92", "O 1.04 -3.75 0.80", "O 1.11 1.54 3.60", "O 1.09 -3.51 -1.82", "O -1.50 -3.79 0.65", "O 3.82 -1.28 1.01", "O -3.94 1.19 0.79", "Zr -2.84 -2.48 1.90", "Zr -2.77 2.62 1.88", "O -1.08 -0.94 4.04", "O -1.47 -3.47 -2.04", "O -0.92 -1.48 -3.91", "O 3.49 1.48 -2.07", "O -3.46 -0.78 -2.57", "O -3.47 -0.76 2.71"], "highest_saddle": ["P 0.00 0.00 0.00", "O 0.29 0.51 1.42", "O -0.78 -1.34 -0.16", "O 0.22 1.08 -1.12", "O 1.40 -0.85 -0.32", "O -1.74 0.93 0.13", "Zr 0.96 -0.53 -2.43", "Hf -2.25 -0.70 1.28", "Zr 0.84 2.55 0.78", "O 2.62 1.39 0.22", "O -0.75 -1.71 2.34", "Zr 0.81 -3.02 0.77", "Hf -1.85 2.20 -1.65", "O 1.91 -1.80 2.09", "Hf 3.22 -0.37 1.09", "Zr 0.70 -0.54 3.45", "O -0.56 -1.86 -2.98", "O -2.57 0.50 -2.45", "O -3.23 -1.48 -0.46", "O -0.57 3.56 -0.40", "O 2.68 0.53 -2.57", "O -0.05 0.56 -3.75", "Hf -1.93 -2.88 -1.59", "O 2.53 0.55 2.84", "O -0.07 -3.71 -1.03", "O -2.64 0.52 2.81", "O -0.57 3.18 2.29", "O 1.97 3.70 -0.52", "Hf 3.26 2.28 -1.58", "O -0.06 1.20 4.13", "O 2.12 -1.91 -3.28", "O -0.58 3.16 -2.98", "O 2.02 3.31 2.16"]}, "notes_on_the_results": {"doubts": ["r²SCAN's barrier changed by -0.33 eV from the smaller supercell to the larger, so it may not be converged in the cell's size."]}, "warnings_in_any_run_including_those_set_aside": {"cutoff_below_recommended": "The cutoff of 420 eV is below the recommended 500 eV.", "changed_spin": "The magnetic moment of an atom or the cell changed by 0.2 Bohr magnetons between two SCF runs.", "changed_orbitals": "An atom's p, d or f electrons moved to other orbitals or atoms between two SCF runs.", "neb_end_point": "The last end point is at least 0.279 eV higher than another geometry on the same side of the energy maximum, so the barrier from this end point is underestimated.", "lost_moment": "An atom or the cell lost its initial magnetic moment."}, "run_times": ["a first look at one charge, with several r²SCAN relaxations side by side, in our DFT code (97 atoms): 609 s on 16 vCPUs (AMD EPYC).", "a stretch of the search, which is many r²SCAN relaxations and elastic bands, in our DFT code, 9 runs (97 to 241 atoms): 4,530 to 6,849 s each on 16 vCPUs (AMD EPYC).", "r²SCAN single point, in our DFT code, 2 runs (97 atoms): 27 to 31 s each on 16 vCPUs (AMD EPYC).", "r²SCAN single point, at the higher cutoff and on the finer mesh, in our DFT code, 6 runs (241 atoms): 72 to 123 s each on 16 vCPUs (AMD EPYC).", "relaxations in r²SCAN and then in HSE06, in our DFT code, 3 runs (97 atoms): 114 to 141 s each on 16 vCPUs (AMD EPYC).", "elastic bands in r²SCAN and then in HSE06, with their ends' relaxations, in our DFT code, 3 runs (97 atoms): 499 to 620 s each on 16 vCPUs (AMD EPYC).", "HSE06 single point, in our DFT code (97 atoms): 82 s on 16 vCPUs (AMD EPYC).", "r²SCAN single points that test a closed shell against spin-polarised states, in our DFT code, 3 runs (97 to 241 atoms): 76 to 164 s each on 16 vCPUs (AMD EPYC)."]}